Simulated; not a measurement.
{"formula": "CsFeI4", "space_group": "Ccce", "property": "Bader charges", "method": {"name": "r²SCAN+U+rVV10 (U = 2.5 eV on Fe), with Bader's analysis of the density", "program": "our DFT code", "known_error": "In our tests on over 100 crystals, our DFT code's and VASP's mean charges of an element differed by 0.01 e in the median, and by about 0.3 e at most, in perchlorates, where our DFT code's match a calculation with all the electrons."}, "notes": ["A Bader charge is not an oxidation state: in a salt it's usually smaller, and in an alloy it also counts how the atoms share the space.", "Our own script averages the atoms' charges, and gives any maximum of the density on a bond between two like atoms of a non-metal or metalloid to those atoms.", "The values leave out spin–orbit coupling.", "The remaining notes are on the crystal's structure and ground state.", "In our tests on five chlorides and bromides, the gap in r²SCAN with a U was up to 1.5 eV too narrow.", "r²SCAN+U+rVV10 can choose the wrong magnetic order, or give one to a crystal that really has none."], "caution": "The crystal's structure or ground state is in some doubt; see the notes after the results.", "structure": {"origin_choice": 2, "cell": {"a": 9.644, "b": 12.998, "c": 9.367}, "sites": [["Cs", "4a", 0, 0.25, 0.25], ["Fe", "4b", 0, 0.25, 0.75], ["I", "16i", 0.1476, 0.1284, 0.5973]], "relaxed_in": "r²SCAN+U+rVV10 (U = 2.5 eV on Fe)", "starting_structure": "a calculated one from the Alexandria database"}, "values": {"mean_charges_e": {"Cs": 0.84, "Fe": 1.14, "I": -0.5}, "mean_basin_volumes_Å3": {"Cs": 40.8, "Fe": 14.2, "I": 54.8}}, "ground_state": {"method": "r²SCAN+U+rVV10", "program": "our DFT code", "energy_above_hull_meV_per_atom": 70, "magnetic_order": "antiferromagnetic"}, "notes_on_the_results": {"notes": ["The basins leave out 7% of the cell, where the density is under 0.001 electrons per bohr³.", "The remaining notes are on the crystal's structure and ground state.", "The crystal's relaxation began in space group P4_2/nmc with 12 atoms in the primitive cell, and didn't keep that symmetry.", "Another structure of this formula, a measured one (COD 8103982) in space group P2_1/c, lies 45 meV per atom below the crystal."]}, "run_times": {"this_property": ["Our DFT code, r²SCAN+U+rVV10 single point with Bader charges (24 atoms, 36 k-points, spin-polarised): 1.7 min on 16 vCPUs (Intel Xeon)."]}}